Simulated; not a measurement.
{"formula": "C18H14N2", "space_group": "Pc", "property": "relaxed structure and formation energy", "method": {"name": "r²SCAN+rVV10", "program": "dft", "known_error": "On molecular and organic crystals with hydrogen in our tests, none with a Hubbard U, it put 14 formation energies 0.1 eV per atom below their measured enthalpies, and made volumes 5% too small, on average. Its competing phases and elements may have used any of our builds. Put on one zero, their energies agreed within 0.13 meV per atom in nine of ten, but about one magnetic run in fifty ended in another state."}, "notes": ["The hull is built from a list of measured and predicted phases of these elements, in the same method. Most of those were relaxed by a learned potential and then loosely by DFT, which in a few left the potential's cell as it was.", "The formation energy leaves out zero-point energy, which matters with so much hydrogen, and in our tests those of compounds rich in N–H bonds lay 0.06 to 0.19 eV per atom below their measured enthalpies.", "The cohesive energy is relative to free atoms, and not to free molecules.", "An organic compound can lie far above the hull and still keep, since its bonds change only over high barriers.", "The groups are judged by their atoms' distances, and leave out bonds to metals.", "A label such as C1 counts that element's sites, in the structure's order.", "The formation energy is relative to graphite, H₂ molecules and N₂ molecules.", "Our list of phases has no other structure of this formula, so none was compared.", "In a crystal of molecules, the gap in r²SCAN+rVV10 was typically 35 to 45% narrower than by G₀W₀ in our tests."], "structure": {"cell": {"a": 8.033, "b": 9.118, "c": 9.505, "beta": 110.5}, "sites": [["C", "2a", 0, 0.0167, 0], ["C", "2a", 0.0643, 0.3856, 0.9309], ["C", "2a", 0.1061, 0.149, 0.07], ["C", "2a", 0.1071, 0.4881, 0.838], ["C", "2a", 0.146, 0.2508, 0.9617], ["C", "2a", 0.2293, 0.4531, 0.7726], ["C", "2a", 0.2724, 0.2115, 0.8942], ["C", "2a", 0.3123, 0.3139, 0.7966], ["C", "2a", 0.359, 0.0739, 0.9185], ["C", "2a", 0.4352, 0.2739, 0.7269], ["C", "2a", 0.4786, 0.0387, 0.85], ["C", "2a", 0.5175, 0.1395, 0.7533], ["C", "2a", 0.6528, 0.3466, 0.2406], ["C", "2a", 0.6668, 0.3918, 0.3855], ["C", "2a", 0.7414, 0.2232, 0.2174], ["C", "2a", 0.7677, 0.3139, 0.5124], ["C", "2a", 0.8445, 0.1444, 0.3437], ["C", "2a", 0.8542, 0.1895, 0.4887], ["H", "2a", 0.0336, 0.2089, 0.1303], ["H", "2a", 0.0421, 0.4058, 0.3193], ["H", "2a", 0.2294, 0.112, 0.1567], ["H", "2a", 0.2638, 0.4691, 0.201], ["H", "2a", 0.3299, -0.0057, 0.9912], ["H", "2a", 0.4621, 0.3513, 0.6507], ["H", "2a", 0.5422, 0.0679, 0.3694], ["H", "2a", 0.5695, 0.4084, 0.1441], ["H", "2a", 0.6119, 0.1098, 0.6999], ["H", "2a", 0.597, 0.4896, 0.3986], ["H", "2a", 0.7264, 0.1875, 0.1047], ["H", "2a", 0.7786, 0.3486, 0.6245], ["H", "2a", 0.9653, 0.0664, 0.6963], ["H", "2a", 0.9676, 0.4156, 0.9821], ["N", "2a", 0.9391, 0.0154, 0.3554], ["N", "2a", 0.9549, 0.0847, 0.585]], "relaxed_in": "r²SCAN+rVV10", "before_relaxation": {"source": "a measured one from the Crystallography Open Database", "space_group": "Pc", "cell": {"a": 8.458, "b": 9.033, "c": 9.647, "beta": 108.93}, "sites": [["C", "2a", 0, 0.0134, 0], ["C", "2a", 0.0673, 0.3782, 0.9249], ["C", "2a", 0.1049, 0.1426, 0.0678], ["C", "2a", 0.1088, 0.4784, 0.8305], ["C", "2a", 0.1465, 0.2456, 0.9601], ["C", "2a", 0.2271, 0.4432, 0.7708], ["C", "2a", 0.2711, 0.2073, 0.8972], ["C", "2a", 0.3098, 0.3063, 0.8], ["C", "2a", 0.3588, 0.0708, 0.9249], ["C", "2a", 0.4333, 0.2663, 0.7371], ["C", "2a", 0.4772, 0.0376, 0.8631], ["C", "2a", 0.5151, 0.1359, 0.7691], ["C", "2a", 0.6603, 0.3441, 0.2527], ["C", "2a", 0.6706, 0.3882, 0.3938], ["C", "2a", 0.7483, 0.2242, 0.2288], ["C", "2a", 0.7668, 0.3117, 0.5149], ["C", "2a", 0.8462, 0.1463, 0.3502], ["C", "2a", 0.8527, 0.1893, 0.4907], ["H", "2a", 0.0472, 0.199, 0.1223], ["H", "2a", 0.0544, 0.4309, 0.3093], ["H", "2a", 0.2085, 0.1068, 0.1372], ["H", "2a", 0.2545, 0.4895, 0.2093], ["H", "2a", 0.3344, 0.0024, 0.9871], ["H", "2a", 0.4586, 0.3311, 0.6724], ["H", "2a", 0.5335, 0.0523, 0.3842], ["H", "2a", 0.5923, 0.397, 0.1728], ["H", "2a", 0.5971, 0.1124, 0.7277], ["H", "2a", 0.6113, 0.471, 0.4062], ["H", "2a", 0.7425, 0.1963, 0.1345], ["H", "2a", 0.7738, 0.3409, 0.6092], ["H", "2a", 0.969, 0.07, 0.6755], ["H", "2a", 0.9839, 0.4032, 0.9641], ["N", "2a", 0.9418, 0.0187, 0.3597], ["N", "2a", 0.9517, 0.0865, 0.5836]]}}, "values": {"formation_energy_eV_per_atom": -0.012, "energy_above_hull_meV_per_atom": 149, "cohesive_energy_eV_per_atom": 5.34, "band_gap_eV": 3.14, "gap_is_direct": false, "least_direct_gap_eV": 3.24, "density_g_per_cm3": 1.32, "volume_Å3_per_atom": 9.59, "magnetic_order": "none", "covalent_groups_of_non_metals_per_formula_unit": {"C18H14N2": 1}, "dimensions_of_bonding": 0, "is_polar": true, "nearest_neighbours_Å": {"H–N": 1.05, "C–H": 1.08, "C–N": 1.32, "C–C": 1.37}, "neighbours": {"C1": "2 N at 1.32 and 1.36 Å and 1 C at 1.49 Å", "C2, C4, C6, C9, C10, C11, C12, C13, C14, C15 and C16": "1 H at 1.08 to 1.09 Å and 2 C at 1.37 to 1.42 Å (C–C–C 117 to 122°)", "C3": "2 H at 1.09 and 1.10 Å (105° apart) and 2 C at 1.49 and 1.50 Å (C–C–C 115°)", "C5, C7 and C8": "3 C at 1.38 to 1.50 Å", "C17 and C18": "1 N at 1.37 to 1.38 Å and 2 C at 1.39 to 1.41 Å", "H1, H2, H3, H4, H5, H6, H7, H8, H9, H10, H11, H12 and H14": "1 C at 1.08 to 1.10 Å", "H13": "1 N at 1.05 Å, facing 1 N at 1.76 Å (N–H···N 161°)", "N1": "2 C at 1.32 and 1.38 Å (105° apart)", "N2": "1 H at 1.05 Å and 2 C at 1.36 and 1.37 Å (C–N–C 107°)"}, "lowest_mixture_of_other_formulas": [{"formula": "C", "share_of_atoms": 0.471}, {"formula": "CH4", "space_group": "I-43m", "share_of_atoms": 0.294, "formation_energy_eV_per_atom": -0.258, "structure_is_from": "the Materials Project"}, {"formula": "NH3", "space_group": "P2_13", "share_of_atoms": 0.235, "formation_energy_eV_per_atom": -0.365, "structure_is_from": "the Materials Project"}], "energy_above_that_mixture_meV_per_atom": 149}, "measured": ["Measured at 298 K: a = 8.458 Å, b = 9.033 Å, c = 9.647 Å and β = 108.93° (Acta Crystallographica E, 2007; COD 2214281). The relaxed volume is 6.5% smaller. In the measured cell, the relaxed fractional coordinates put every atom but H within 0.15 Å of its measured place, and every H within 0.31 Å. A measured place of H is often rough, above all where it was found with X-rays, which hardly see H and put it too near the atom that it is bonded to."], "notes_on_the_results": {"notes": ["DFT reaches this structure both by itself and after a learned potential has taken the relaxation's first steps. No distortion of lower symmetry was looked for, except any that an order of spins or orbitals brings, so the crystal may be unstable against one.", "Its volume ends 6% smaller than in the measured structure from which it began. The calculation leaves out thermal and zero-point expansion.", "The strongest bonds, judged by their lengths, form separate C₁₈H₁₄N₂ groups, and the shortest contact between those is H–N at 1.76 Å. Between atoms other than H it is N–N at 2.77 Å.", "No moments survive from a start with parallel spins.", "The band gap is indirect, from the zone-boundary point k = (0.5, 0.5, 0) to the zone-boundary point k = (0.5, 0, 0). The least direct gap lies at a point near k = (0.07, 0.21, 0.02). Here k is in the reciprocal axes of the conventional cell."]}, "run_times": {"relaxation_and_ground_state": ["The learned potential PET-MAD, first guess at the structure, which DFT may not use (68 atoms): 56 s on 4 vCPUs (AMD EPYC).", "r²SCAN+rVV10 single point, 2 runs (68 atoms, 16 k-points, spin-polarised): 12 to 18 s each on 16 vCPUs (AMD EPYC).", "r²SCAN+rVV10 relaxation, 5 runs (68 atoms): from 13 s (12 k-points, 2 steps) to 45 s (16 k-points, 14 steps) on 16 vCPUs, summing to 2.1 min.", "r²SCAN+rVV10 single point with band energies, 3 runs (68 atoms, 16 k-points): from 16 s (bands at 10 k-points) to 33 s (bands at 53 k-points) on 16 vCPUs (AMD EPYC), summing to 75 s.", "Together these used 65 vCPU-minutes."]}}